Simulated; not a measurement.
{"formula": "Bi4Te3S3", "space_group": "R3m", "property": "spin–orbit splittings at the band edges", "method": {"name": "r²SCAN with spin–orbit coupling", "program": "dft", "known_error": "In our tests on 11 semiconductors with no atom heavier than tellurium, r²SCAN's split-off energies were typically 5% under the measured ones (in Carrier and Wei, arXiv:cond-mat/0403409), while its gaps are usually too narrow, and its spin splittings have had only one test against measurement (Sakano et al., arXiv:1205.3005)."}, "notes": ["The bands, and so the gap, were made self-consistent with spin–orbit coupling, with no atom moved.", "The remaining notes are on the crystal's structure and ground state.", "Without spin–orbit coupling, the gap in r²SCAN+rVV10 of a compound of Pb, Bi or Po can be far wider than the real one, as it is in PbTe and Bi₂Te₃.", "With spin–orbit coupling a gap in r²SCAN+rVV10 is usually too narrow, so it needn't be nearer the real one than the gap without."], "values": {"r²SCAN_gap_without_the_coupling_eV": 0.56, "r²SCAN_gap_with_the_coupling_eV": 0.0}, "measured": ["Measured on Bi2Te1.5S1.5 (alloy, R-3m): band gap 0.2 eV (ARPES at 10-80 K)."], "structure": {"cell": {"a": 4.197, "c": 59.629}, "sites": [["Bi", "3a", 0, 0, 0], ["Bi", "3a", 0, 0, 0.1012], ["Bi", "3a", 0, 0, 0.4937], ["Bi", "3a", 0, 0, 0.6072], ["Te", "3a", 0, 0, 0.1907], ["Te", "3a", 0, 0, 0.4045], ["Te", "3a", 0, 0, 0.9103], ["S", "3a", 0, 0, 0.3038], ["S", "3a", 0, 0, 0.689], ["S", "3a", 0, 0, 0.7979]], "relaxed_in": "r²SCAN+rVV10", "starting_structure": "a calculated one from the Materials Project"}, "ground_state": {"method": "r²SCAN+rVV10", "program": "dft", "energy_above_hull_meV_per_atom": 14, "magnetic_order": "none"}, "notes_on_the_results": {"notes": ["With the coupling any gap is under 0.05 eV in this functional, so there are no band edges to tell of."]}, "run_times": {"this_property": ["r²SCAN single point, 2 runs (10 atoms): 5 s (49 k-points) and 10 s (169 k-points) on 4 vCPUs (AMD EPYC).", "r²SCAN single point with band energies, 3 runs (10 atoms, 100 k-points): from 11 s (bands at 7 k-points) to 26 s (bands at 55 k-points) on 4 vCPUs (AMD EPYC), summing to 52 s.", "r²SCAN+SOC single point with band energies (10 atoms, 49 k-points, with a search for the band edges): 6.2 min on 16 vCPUs (AMD EPYC).", "Together these used 1.7 vCPU-hours."]}}